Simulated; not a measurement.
{"formula": "Ag3Zn8", "space_group": "C2/m", "property": "Bader charges", "method": {"name": "r²SCAN, with Bader's analysis of the density", "program": "our DFT code", "known_error": "In our tests on over 100 crystals, our DFT code's and VASP's mean charges of an element differed by 0.01 e in the median, and by about 0.3 e at most, in perchlorates, where our DFT code's match a calculation with all the electrons."}, "notes": ["A Bader charge is not an oxidation state: in a salt it's usually smaller, and in an alloy it also counts how the atoms share the space.", "Our own script averages the atoms' charges, and gives any maximum of the density on a bond between two like atoms of a non-metal or metalloid to those atoms.", "Electrons between the atoms, as in an electride, count as an atom's unless the density has a maximum there."], "structure": {"cell": {"a": 8.761, "b": 3.87, "c": 9.947, "beta": 104.67}, "sites": [["Ag", "2a", 0, 0, 0], ["Ag", "4i", 0.0918, 0, 0.6416], ["Zn", "4i", 0.1838, 0, 0.2727], ["Zn", "4i", 0.2733, 0, 0.9113], ["Zn", "4i", 0.3613, 0, 0.5461], ["Zn", "4i", 0.4566, 0, 0.1821]], "relaxed_in": "r²SCAN", "starting_structure": "a calculated one from the Alexandria database"}, "values": {"mean_charges_e": {"Ag": -0.37, "Zn": 0.14}, "mean_basin_volumes_Å3": {"Ag": 17.7, "Zn": 13.8}}, "ground_state": {"method": "r²SCAN", "program": "our DFT code", "energy_above_hull_meV_per_atom": 36, "magnetic_order": "none"}, "run_times": {"this_property": ["Our DFT code, r²SCAN single point with Bader charges (11 atoms, 540 k-points): 17 s on 16 vCPUs (AMD EPYC)."]}}